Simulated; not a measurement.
{"formula": "CdGa2TeSe3", "space_group": "P1", "property": "orbital make-up of the electronic states", "method": {"name": "r²SCAN+rVV10, with Löwdin's projections of the states", "program": "our DFT code", "known_error": "In our tests on 61 crystals, our DFT code and VASP agreed within 0.05 eV on a centre and 1 point on a share nine times in ten, but another choice of orbitals often changes a share by 10 to 60% of itself, and typically moves a centre by 0.1 eV, or by 0.3 for an early metal's d and 0.7 for a metal's p."}, "notes": ["Our DFT code projects the states on free atoms' orbitals, made orthogonal by Löwdin's method, and our own script averages over energy, so counts and shares are approximate.", "A shell's centre is the mean energy of the middle 80% of its filled states, over all its element's atoms, and its marks are the means around their 10% and 90% points. Its count includes its share of the bonds, so a formally empty shell has one too.", "In our tests against measurement (in arXiv:1505.05245 and arXiv:2007.11150), r²SCAN put the d states of Zn and Cd 1.6 to 3.2 eV too high.", "Energies are from the valence-band top, and states are counted down to −17 eV. A shell may have gaps between its marks, so its centre is a mean and needn't be a level. Weight in a distant band can pull a mark far out, and the centre too.", "The shares of the highest filled and the lowest empty state are means over any states that are degenerate with them. Those within 0.3 eV can differ, since a flatter band nearby can outweigh that state.", "These states are calculated without spin–orbit coupling, which would split Se 4p and Te 5p.", "The remaining notes are on the crystal's structure and ground state.", "The gap in r²SCAN+rVV10 is typically 20 to 30% too narrow, by our tests.", "With spin–orbit coupling a gap in r²SCAN+rVV10 is usually too narrow, so it needn't be nearer the real one than the gap without."], "caution": "Some of these results are doubtful; see the notes after them.", "values": {"filled_shells": {"Cd 4d": {"electrons_per_atom": 10.0, "centre_eV": -8.11, "lower_mark_eV": -8.2, "upper_mark_eV": -8.0}, "Ga 4s": {"electrons_per_atom": 1.1, "centre_eV": -6.99, "lower_mark_eV": -13.1, "upper_mark_eV": -4.2}, "Ga 4p": {"electrons_per_atom": 1.8, "centre_eV": null, "lower_mark_eV": null, "upper_mark_eV": -1.4}, "Te 5s": {"electrons_per_atom": 1.7, "centre_eV": -10.47, "lower_mark_eV": -11.1, "upper_mark_eV": -5.4}, "Te 5p": {"electrons_per_atom": 4.4, "centre_eV": -1.87, "lower_mark_eV": -4.9, "upper_mark_eV": -0.4}, "Se 4p": {"electrons_per_atom": 4.6, "centre_eV": -2.38, "lower_mark_eV": -5.4, "upper_mark_eV": -0.6}}, "shares_within_0.3_eV_of_the_valence_band_top_percent": {"Se 4p": 51, "Te 5p": 40, "Ga 4p": 4, "Te 5s": 1, "Cd 4d": 1, "the rest": 3}, "shares_within_0.3_eV_of_the_conduction_band_bottom_percent": {"Ga 4s": 25, "Se 4p": 21, "Te 5p": 7, "Te 5s": 4, "Ga 4p": 3, "the rest": 40}, "shares_of_the_highest_filled_state_percent": {"Se 4p": 56, "Te 5p": 35, "Ga 4p": 3, "Te 5s": 1, "Cd 4d": 1, "the rest": 3}, "shares_of_the_lowest_empty_state_percent": {"Ga 4s": 27, "Se 4p": 19, "Te 5p": 5, "Te 5s": 4, "Ga 4p": 1, "the rest": 44}}, "structure": {"cell": {"a": 5.832, "b": 5.925, "c": 6.81, "alpha": 114.19, "beta": 114.53, "gamma": 91.21}, "sites": [["Cd", "1a", 0, 0, 0], ["Ga", "1a", 0.5186, 0.4868, 1.0027], ["Ga", "1a", 0.7751, 0.2605, 0.514], ["Te", "1a", 0.4035, 0.8564, 0.2939], ["Se", "1a", 0.1476, 0.1279, 0.7324], ["Se", "1a", 0.6076, 0.593, 0.7304], ["Se", "1a", 0.8932, 0.4056, 0.2765]], "relaxed_in": "r²SCAN+rVV10", "starting_structure": "a calculated one from the Open Quantum Materials Database"}, "ground_state": {"method": "r²SCAN+rVV10", "program": "our DFT code", "energy_above_hull_meV_per_atom": 10, "magnetic_order": "none"}, "notes_on_the_results": {"notes": ["Part of Ga 4p lies far down, among the s bands, which pull its lower mark down to −12.7 eV, and can pull its centre too, which comes out at −5.19 eV, so neither is given as a value.", "The rest of the states lies in shells that aren't named, such as most elements' outer s, or in no orbital, as between the atoms. At the conduction-band bottom it is so large that the named shells are a poor description. Most metals' empty p shells aren't projected on, so their neighbours' counts and shares take in part of that weight."]}, "run_times": {"this_property": ["Our DFT code, r²SCAN+rVV10 single point with density of states (7 atoms, 5×5×5 k-mesh, 1,210-point k-mesh for the density of states): 43 s on 16 vCPUs (AMD EPYC)."]}}